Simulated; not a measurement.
{"property": "binding of a point defect to a dislocation", "host": "BAs", "host_structure": "zinc-blende", "dislocation": "90° Shockley partial", "burgers_vector": "1/6⟨112⟩, 1.95 Å long", "line": "⟨110⟩", "glide_plane": "{111}", "core": "As core", "form": "glide set, with the double-period reconstruction", "defect": "Ga in place of As", "series": ["Substitutes for As, and its vacancy, at the 90° Shockley partial (As core; double period) in BAs, by defect", "Ga in place of As at the dislocations of BAs, by dislocation"], "definition": "The defect's energy in the perfect crystal less that at its best place found at the core, each over the same cell without it, so that a positive value means attraction. The defect is defined by the atoms added and removed, and may take any shape. The main value has the Fermi level 15% of the way up each method's own gap, which is about as near to the middle as the clean cores stay neutral in both r²SCAN and HSE06, and on each side the charge that HSE06 makes stable there, among those found. The cores' own bands keep their filling. The guest has left its site and is bonded to As, as when it changes places with a neighbour, both at the core and in the perfect crystal. No start had the guest and that neighbour far apart, which may be lower still.", "cell": "A periodic cell of 576 atoms, 13.5 Å long along the line, has two straight dislocations of opposite sign, joined by a ribbon of intrinsic stacking fault. Each lies 17 Å from the nearest other, and the cell was strained to cancel its mean stress, except along the line. The two cores are chemically unlike, and can carry opposite charges, which shifts each one's electrostatic potential. One dislocation takes the defect.", "method": "Plane-wave PAW DFT in our DFT code, at 0 K, with no vibrations or spin–orbit coupling. Every run has a cutoff of 330 eV (the middle of its fade, and below the program's default for many elements), with our DFT code's larger frozen core for As, and Gaussian smearing of 0.01 eV. r²SCAN relaxed the structures, at its own lattice. The values in HSE06 and a dielectric-dependent r²SCAN hybrid (10.7% exact exchange, which is 1/ε∞ in r²SCAN) are single points on those. Each supercell's energy follows our DFT code's search for lower electronic states, magnetic ones included. The reference is a perfect supercell of 576 atoms with the same length along the line. Forces are under 0.02 eV/Å, at the k-point (¼, ¼, ¼). Charged cells have Kumagai and Oba's correction, with r²SCAN's static permittivity (a mean of 9.4), and the two cells are aligned by the potential at the atoms farthest from the cores. A charge counts only where our own test finds its carriers bound to the defect, and not spread through the cell or along a core. A carrier that only a hybrid's own relaxation would trap is missed.", "search": "At the core the learned potential PET-MAD made 64 relaxations, from unlike sites and from random leaps. At each charge of the main search another learned potential relaxed 43 starts. DFT relaxed 33 structures: the lowest of those and some sites picked for their strain or bonding, and at other charges its own lowest and some with a bond opened, and some in which the guest had changed places with a neighbour, on selected bonds only. The perfect crystal was searched likewise, with 12 in DFT, some from such a change of places.", "known_errors": "This kind of calculation missed its small check against measurements. In Si, r²SCAN binds neutral O 44% and neutral B 90% more strongly than measured, and neutral Au 53% more weakly, though measurements average over sites. A weaker check of sites, mostly against images of nitride alloys, passed with 9 of 10: in eight cases in GaN, AlN and diamond (four from one experiment) r²SCAN puts the solute on the observed side of the core, as its size alone would, and in GaN it picks the dislocation that gathers more Al, but not the one that gathers more Mg. Binding energies in other hosts, and the charge levels, are unchecked. In 15 repeats, a cell with 1.8 times the atoms changed r²SCAN's binding by 0.025 eV (3%) on average, and by up to 0.08 eV (20%) for a charged dopant in GaAs. In 5, a longer line changed it by 0.016 eV (1%) on average. In 29 random cases, two searches from different seeds, one twice as wide and neither with exchanges of atoms, gave main values within 0.05 eV in 25. For a vacancy and an interstitial in SiC they differed by 0.6 and 0.7 eV (19 and 66%). In 6 cases the energy at some charge differed by over 0.1 eV, so the other charges and the levels are less sure. On 67 bindings in 14 semiconductors, r²SCAN in VASP differed by 0.024 eV (2%) on average, and at most by 0.18 eV (43%), for Cu in InP. That leaves out five in which VASP ended in another spin state, and those in which it gave no value. In 58 tests of r²SCAN, PBEsol and RPBE on small cells, these settings gave forces within 0.5% of those at 600 eV with the default cores.", "doubts": ["A charged defect's binding here includes the electrostatic potential of a charged line, which depends on the distance to the other core, and in a real crystal on its screening."], "charge": {"at_the_core": -1, "in_the_perfect_crystal": 0}, "binding_energy_eV": {"r²SCAN": 1.97, "HSE06": 1.91, "dielectric-dependent r²SCAN hybrid": 1.96}, "agreement": "All find attraction. They span 0.06 eV, or 3% of their mean size.", "by_charge": {"+2": {"r²SCAN at the core": "not calculated", "r²SCAN in the perfect crystal": "4 B at 2.07–2.15 Å, 0.0 μB, and metastable, as freeing carriers to a band gains 0.67 eV"}, "+1": {"r²SCAN at the core": "not calculated", "r²SCAN in the perfect crystal": "4 B at 2.08–2.18 Å, 1.0 μB, and metastable, as freeing carriers to a band gains 0.49 eV"}, "0": {"r²SCAN at the core": "4 B at 2.06–2.13 Å, 0.0 μB, and metastable, as freeing carriers to a band gains 1.77 eV", "r²SCAN in the perfect crystal": "1 B + 3 As at 2.15–2.36 Å, 0.0 μB"}, "−1": {"r²SCAN at the core": "1 B + 3 As at 2.06–2.58 Å, 1.0 μB", "r²SCAN in the perfect crystal": "1 B + 3 As at 2.10–2.36 Å, 1.0 μB", "binding_eV": {"r²SCAN": 2.06, "HSE06": 2.11}}, "−2": {"r²SCAN at the core": "1 B + 3 As at 2.02–2.51 Å, 0.0 μB", "r²SCAN in the perfect crystal": "1 B + 3 As at 2.01–2.37 Å, 0.0 μB", "binding_eV": {"r²SCAN": 2.56, "HSE06": 2.64}}, "−3": {"r²SCAN at the core": "1 B + 3 As at 2.13–2.63 Å, 1.0 μB, but not stable while the clean core is neutral, so the core itself may hold these carriers", "r²SCAN in the perfect crystal": "not calculated"}}, "charge_levels": {"about": "Transitions between the charges that count, in eV above the perfect crystal's valence edge, so with no shallow, hydrogen-like ones. HSE06 has only the charges that r²SCAN makes stable, or nearly so, in or near its gap, at the core or in the crystal. The core's are given only within the window in which the clean core stays neutral, as judged by the clean array's bands and by opening a bond to trap two carriers. Here it's narrowed by a deeper trap, which separate runs found by relaxing a guest's charged form without the guest.", "r²SCAN": {"crystal's_gap": 1.4, "in_the_perfect_crystal": {"0/−1": 0.3, "−1/−2": 0.79}, "window": [0.11, 0.23], "at_the_core": "none found", "binding_eV_with_the_Fermi_level_at_the_window's_ends": [1.87, 1.99]}, "HSE06": {"crystal's_gap": 1.84, "in_the_perfect_crystal": {"0/−1": 0.48, "−1/−2": 1.05}, "window": [0.13, 0.6], "at_the_core": {"−1/−2": 0.53}, "binding_eV_with_the_Fermi_level_at_the_window's_ends": [1.77, 2.19]}}, "structures_in_r²SCAN": {"about": "Of the main states. Atoms are given in Å from the guest, with z along the line, and at the core y normal to {111}. The crystal's nearest neighbours are 2.07 Å apart. A Löwdin charge depends on its basis, and suits only a comparison of the two places.", "clean_core": {"period_ang": 6.77, "in_6.77_ang_of_line": {"rings_of_3_4_5_or_7_atoms": {"5": 4, "7": 8}, "atoms_without_their_four_usual_neighbours": {"As bonded to 1 As and 3 B": 4}}, "shortest_and_longest_bonds_ang": {"B–As": [2.02, 2.24], "As–As": [2.54, 2.55]}, "least_and_greatest_bond_angle_deg": [94, 134]}, "at_the_core": {"ang_from_the_core's_middle": 0.4, "side": "level with its middle", "clean_site's_Voronoi_volume_percent_over_the_crystal's": 10.3, "clean_site's_neighbours": {"As": 1, "B": 3}, "electron's_potential_energy_at_the_clean_site_over_the_far_atoms'_eV": -0.87, "nearest_atoms": "1 B + 3 As at 2.06–2.58 Å", "ang_off_its_site": 1.47, "host_atoms_that_moved_over_0.3_bonds": 1, "Lowdin_charge_e": 0.05, "moment_added_to_the_cell_muB": 1.0, "guest's_Hirshfeld_moment_muB": 0.06, "charge_correction_eV": 0.1, "shape": "The guest has left its site and is bonded to As, as when it changes places with a neighbour. The clean site is the one that it has left.", "atoms": ["Ga 0.00 0.00 0.00", "B -0.24 -0.97 -1.79", "As -0.14 2.35 0.12", "As 0.21 -0.75 2.31", "As 2.50 -0.66 0.02", "As -2.66 -0.63 0.09", "B -0.10 -2.63 -1.60", "B -0.72 0.02 -3.06", "B -0.07 -2.74 1.91", "As 0.80 -3.37 0.12", "B 1.91 2.92 0.09", "B -1.22 2.94 -1.56", "B -1.22 2.91 1.82", "B 3.25 0.13 -1.69"]}, "in_the_perfect_crystal": {"nearest_atoms": "1 B + 3 As at 2.15–2.36 Å", "ang_off_its_site": 1.7, "host_atoms_that_moved_over_0.3_bonds": 1, "Lowdin_charge_e": 0.19, "moment_added_to_the_cell_muB": 0.0, "relaxation_volume_from_the_cell's_pressure_ang3": 1.0, "shape": "The guest has left its site and is bonded to As, as when it changes places with a neighbour.", "atoms": ["Ga 0.00 0.00 0.00", "B 0.01 2.15 0.00", "As 1.06 -1.06 1.82", "As 1.06 -1.06 -1.82", "As -2.11 -1.06 0.00", "B -0.87 2.32 1.51", "B -0.87 2.32 -1.52", "B 1.75 2.33 0.00", "B 0.02 -0.37 3.43", "B 0.02 -0.37 -3.43", "B -2.99 -0.37 1.71", "B -2.99 -0.37 -1.71", "B 2.98 -0.37 1.73", "B 2.98 -0.37 -1.73", "B -1.96 -3.14 0.00", "B 0.99 -3.14 -1.70", "B 0.99 -3.14 1.70"]}}, "run_times": ["r²SCAN relaxation of the host alone in the dipole's cell, with a search for lower electronic states, in our DFT code (576 atoms): 20 s on one H100.", "a search of a defect's sites and shapes, with the learned potential PET-MAD, 2 runs (576 atoms): 197 to 319 s each on 16 vCPUs (AMD EPYC 9755).", "r²SCAN relaxation of the defect in the dipole's cell, with a search for lower electronic states, in our DFT code, 33 runs (576 atoms): 21 to 64 s each on one H100.", "relaxations with a learned potential, and not DFT, 10 runs (576 atoms): 3 to 8 s each on one shared H100.", "r²SCAN relaxation of the host after the guest has left, in the dipole's cell, with a search for lower electronic states, in our DFT code, 4 runs (576 atoms): 22 to 26 s each on one H100.", "HSE06 single point of the defect in the dipole's cell, with a search for lower electronic states, in our DFT code, 3 runs (576 atoms): 35 to 42 s each on one H100.", "HSE06 single point of the host alone in the dipole's cell, with a search for lower electronic states, in our DFT code (576 atoms): 34 s on one H100.", "r²SCAN relaxation of carriers that the clean core traps, in the dipole's cell, with a search for lower electronic states, in our DFT code, 2 runs (576 atoms): 22 s each on one H100.", "HSE06 single point of carriers that the clean core traps, in the dipole's cell, with a search for lower electronic states, in our DFT code (576 atoms): 34 s on one H100.", "dielectric-dependent r²SCAN hybrid single point of the defect in the dipole's cell, with a search for lower electronic states, in our DFT code (576 atoms): 51 s on one H100.", "dielectric-dependent r²SCAN hybrid single point of the host alone in the dipole's cell, with a search for lower electronic states, in our DFT code (576 atoms): 42 s on one H100.", "r²SCAN relaxation of the host alone in the perfect supercell, with a search for lower electronic states, in our DFT code (576 atoms): 20 s on one H100.", "r²SCAN relaxation of the defect in the perfect supercell, with a search for lower electronic states, in our DFT code, 12 runs (576 atoms): 20 to 76 s each on one H100.", "HSE06 single point of the defect in the perfect supercell, with a search for lower electronic states, in our DFT code, 4 runs (576 atoms): 36 to 281 s each on one H100.", "HSE06 single point of the host alone in the perfect supercell, with a search for lower electronic states, in our DFT code (576 atoms): 38 s on one H100.", "dielectric-dependent r²SCAN hybrid single point of the defect in the perfect supercell, with a search for lower electronic states, in our DFT code (576 atoms): 51 s on one H100.", "dielectric-dependent r²SCAN hybrid single point of the host alone in the perfect supercell, with a search for lower electronic states, in our DFT code (576 atoms): 47 s on one H100."]}